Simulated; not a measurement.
{"formula": "Sc2TeS2", "space_group": "Immm", "property": "dielectric response", "method": {"name": "r²SCAN perturbation theory for the field, and r²SCAN+rVV10 finite displacements for the vibrations, at 0 K", "program": "dft"}, "notes": ["In our tests on crystals that have gaps under 1.5 eV and no Pb or Bi, the electronic permittivity was up to 40% off.", "The indices and the reflectance, at normal incidence, hold well below the gap and above the vibrations, and the polarisability is by Clausius and Mossotti's relation. A single permittivity is a mean over directions, and the single index and the reflectance follow from the mean electronic permittivity. The principal indices are listed lowest first, and the birefringence is their spread.", "Tensors have x along a and y in the plane of a and b, and a Born tensor is that of the atom at its site's listed position, with a row for each direction of the field.", "The listed frequencies are harmonic, at Γ and transverse, with each degenerate set given once. Stability away from Γ wasn't calculated.", "The values leave out spin–orbit coupling.", "The remaining notes are on the crystal's structure and ground state.", "Without spin–orbit coupling, a narrow gap in r²SCAN+rVV10 of a compound of Sb, Te, Hg or Tl can be too wide as well as too narrow."], "values": {"static_permittivity": 19.1, "electronic_permittivity": 8.85, "ionic_permittivity": 10.3, "refractive_index": 2.97, "principal_refractive_indices": [2.722, 2.975, 3.206], "birefringence": 0.484, "reflectance_below_the_gap": 0.247, "electronic_polarisability_Å3_per_formula_unit": 21.4, "static_permittivity_tensor": [[24.1, 0, 0], [0, 16.7, 0], [0, 0, 16.6]], "electronic_permittivity_tensor": [[10.3, 0, 0], [0, 7.41, 0], [0, 0, 8.85]], "born_charges_e": [{"site": "Sc", "mean": 4.23, "tensor": [[4.67, 0, 0], [0, 4.06, 0], [0, 0, 3.95]]}, {"site": "Te", "mean": -2.74, "tensor": [[-4.01, 0, 0], [0, -0.54, 0], [0, 0, -3.67]]}, {"site": "S", "mean": -2.86, "tensor": [[-2.66, 0, 0], [0, -3.8, 0], [0, 0, -2.11]]}], "infrared_active_frequencies_cm-1": [54, 138, 186, 237, 260, 293], "permittivity_that_each_adds": [0.59, 1.49, 0.97, 3.11, 1.61, 2.51], "other_optical_frequencies_cm-1": [146, 153, 184, 253, 287, 338], "highest_polar_longitudinal_frequency_cm-1": 416}, "structure": {"cell": {"a": 3.9, "b": 5.079, "c": 12.531}, "sites": [["Sc", "4i", 0, 0, 0.1707], ["Te", "2b", 0, 0.5, 0.5], ["S", "4j", 0.5, 0, 0.3044]], "relaxed_in": "r²SCAN+rVV10", "starting_structure": "a calculated one, made by putting other elements into a structure from the Materials Project or the Crystallography Open Database and relaxing it with the learned potential PET-OMat"}, "ground_state": {"method": "r²SCAN+rVV10", "program": "dft", "energy_above_hull_meV_per_atom": 25, "magnetic_order": "none"}, "notes_on_the_results": {"notes": ["Of the 10.3 that the ions add to the mean permittivity, 3.11 comes from the vibration at 237 cm⁻¹ (kinetic energy 57% S and 43% Sc), 2.51 from that at 293 cm⁻¹ (61% S and 39% Sc) and 1.61 from that at 260 cm⁻¹ (63% S and 37% Sc). The lowest vibration that adds 0.1 or more is at 54 cm⁻¹ (55% Te, 29% Sc and 16% S), and adds 0.59. The polar vibrations' mean frequency, weighted by what each adds and taken over inverse squares, is 157 cm⁻¹.", "The lowest optical vibration's kinetic energy is 55% Te, 29% Sc and 16% S, and the highest one's 88% S and 12% Sc.", "The structure's symmetry forbids piezoelectricity."], "on_the_method": {"known_error": "In our tests against measurements, in r²SCAN, electronic permittivities over 5, in transition metals' compounds, were typically 16% too high (12 crystals), and static ones under 20 in those compounds were 13% off (10, mostly measured at room temperature)."}}, "run_times": {"this_property": ["r²SCAN+rVV10 finite-difference Γ-point phonons with their ground state (5 atoms, 144 k-points): 12 s on 16 vCPUs (AMD EPYC).", "r²SCAN DFPT permittivity and Born charges with their ground state (5 atoms, 144 k-points, 576-point k-mesh for the density and further k-points of its own for the field's response): 72 s on 4 vCPUs (AMD EPYC).", "Together these used 8.0 vCPU-minutes."]}}